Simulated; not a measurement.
{"material": "amorphous Hf₀.₉Ti₀.₁O₂ on SiGe₃", "family": "amorphous insulators on silicon, germanium and other cubic channels", "design": {"channel": "SiGe3", "host": "Hf", "guest": "Ti", "share": 0.1, "nitrogen": 0}, "what": "one periodic stack of amorphous Hf₀.₉Ti₀.₁O₂ and SiGe₃(001), with two interfaces", "formula": "Hf36Ti4Ge64O96Si24", "method": "A stack is periodic, with two abrupt interfaces on SiGe₃(001), and has no native oxide, interlayer, hydrogen or fixed charge. The insulator has just enough extra anions to take the electrons of the faces' cut bonds. The channel is an unstrained, ordered cell of eight atoms, and not a random alloy. The insulator was melted and quenched between the faces by the learned potential PET-MAD, with every mass set to 25 u, under restraints that keep the channel whole, its back bonds free of anions, the anions apart and the film unpolarised. Then r²SCAN relaxed it for up to about eight steps at one k-point, with the channel's inner planes held, and lined up the two sides by the potentials at their atoms. The insulator's edges are medians over 6 cells of the glass alone, which PET-MAD quenched and r²SCAN relaxed. They are from PBE0 with 1/ε∞ of exact exchange, in one snapshot of PET-MAD's zero-point and 300 K vibrations. The channel's edges are HSE06's at r²SCAN's lattice, with the valence edge raised as spin–orbit coupling raises r²SCAN's. The code is our DFT code, but for the channel's lattice and spin–orbit shift and the glass's ε∞, which are VASP's.", "check_against_measurements": {"summary": "This method failed its check, against internal photoemission from one group on 12 channels and photoemission from seven groups on silicon. Between channels, a change in the insulator's conduction edge over the channel's valence edge was 0.68 eV off (root mean square), where 0.5 was allowed and predicting no change gives 0.70. A change of insulator was 0.69 eV off for electrons, against 0.64, and 0.87 for holes, against 0.92. Without silica, both were about twice as far off as predicting no change. Against internal photoemission, the conduction edges of insulators other than silica lay 0.5 eV too low on silicon, on average, and 0.5 eV too high on germanium. Barriers for holes were 0.7 eV too high on average, and Al₂O₃'s and HfO₂'s on silicon 0.9 to 2.3 eV too high. Nine of the alloy channels weren't compared, SiGe among them. The channel's gap, which the barrier for electrons subtracts, is unchecked, as are the density, the permittivity and the bonds.", "properties": {}}, "caveats": ["The potential feels no long-range field, and it sets where the ions near the interface end up, and so the interface's dipole. Melting eight pairs again in r²SCAN moved their mean barriers by up to 0.7 eV, and the standard errors leave that out.", "A stack has a gap if r²SCAN gives it over 0.3 eV at its one k-point. The others are averaged in, and the mean is unsound if they are the majority.", "By our own rule, a cell is partly crystallised if its cations' strongest Bragg peak is over half a perfect crystal's. Glassy ones have 0.15 to 0.4 of it, and some lie between.", "The hybrid's gaps of these glasses can miss those of real films by about 2 eV either way. Silica's is 9.9 eV against a measured 8.9 (Afanas'ev and Stesmans, 2000)."], "this_stack": {"electron_barrier_ev": 2.892, "hole_barrier_ev": 2.112, "r2scan_gap_at_one_k_point_ev": 0.58}, "mean_of_all_stacks": {"electron_barrier_ev": 2.162, "hole_barrier_ev": 2.843, "percent_with_a_gap": 100.0}, "partly_crystallised": false, "strongest_bragg_peak_of_the_cations": 0.244, "mean_atom_of_the_channel_faces": {"bonds_to_insulator_anions": 1.938, "bonds_to_insulator_cations": 0.0, "bonds_along_the_face": 0.0, "share_with_under_four_bonds": 0.125}, "largest_force_left_ev_angstrom": 0.149, "quench_ps": 13.8, "structure_from_learned_potential": {"lattice_angstrom": [[11.229, 0.0, 0.0], [0.0, 11.229, 0.0], [0.0, 0.0, 31.637]], "sites_fractional": [["Ge", 0.0263, 0.0194, 0.4481], ["Ge", 0.2496, 0.2295, 0.4484], ["Ge", 0.023, 0.5376, 0.4446], ["Ge", 0.2516, 0.7406, 0.4365], ["Ge", 0.515, 0.0232, 0.4413], ["Ge", 0.7211, 0.2368, 0.4366], ["Ge", 0.5157, 0.4891, 0.4516], ["Ge", 0.6847, 0.7275, 0.4576], ["Ge", 0.3714, 0.1238, 0.3962], ["Ge", 0.3897, 0.6105, 0.3991], ["Ge", 0.8784, 0.1221, 0.4013], ["Ge", 0.8635, 0.6397, 0.4027], ["Si", 0.1349, 0.3804, 0.4051], ["Si", 0.1268, 0.8805, 0.3987], ["Si", 0.6165, 0.3793, 0.3944], ["Si", 0.6315, 0.8746, 0.4019], ["Si", 0.2482, 0.9983, 0.3546], ["Si", 0.251, 0.4977, 0.3566], ["Si", 0.7532, 0.9972, 0.357], ["Si", 0.7535, 0.5014, 0.3562], ["Ge", 0.005, 0.256, 0.3586], ["Ge", 0.9995, 0.752, 0.3564], ["Ge", 0.4976, 0.25, 0.3533], ["Ge", 0.5037, 0.7535, 0.3566], ["Ge", 0.1264, 0.1236, 0.3106], ["Ge", 0.3736, 0.3764, 0.3106], ["Ge", 0.1264, 0.6236, 0.3106], ["Ge", 0.3736, 0.8764, 0.3106], ["Ge", 0.6264, 0.1236, 0.3106], ["Ge", 0.8736, 0.3764, 0.3106], ["Ge", 0.6264, 0.6236, 0.3106], ["Ge", 0.8736, 0.8764, 0.3106], ["Ge", 0.0014, 0.9986, 0.2652], ["Ge", 0.2486, 0.2514, 0.2652], ["Ge", 0.0014, 0.4986, 0.2652], ["Ge", 0.2486, 0.7514, 0.2652], ["Ge", 0.5014, 0.9986, 0.2652], ["Ge", 0.7486, 0.2514, 0.2652], ["Ge", 0.5014, 0.4986, 0.2652], ["Ge", 0.7486, 0.7514, 0.2652], ["Ge", 0.3736, 0.1236, 0.2209], ["Ge", 0.3736, 0.6236, 0.2209], ["Ge", 0.8736, 0.1236, 0.2209], ["Ge", 0.8736, 0.6236, 0.2209], ["Si", 0.1264, 0.3764, 0.2208], ["Si", 0.1264, 0.8764, 0.2208], ["Si", 0.6264, 0.3764, 0.2208], ["Si", 0.6264, 0.8764, 0.2208], ["Si", 0.2486, 0.9986, 0.1775], ["Si", 0.2486, 0.4986, 0.1775], ["Si", 0.7486, 0.9986, 0.1775], ["Si", 0.7486, 0.4986, 0.1775], ["Ge", 0.0014, 0.2514, 0.1775], ["Ge", 0.0014, 0.7514, 0.1775], ["Ge", 0.5014, 0.2514, 0.1775], ["Ge", 0.5014, 0.7514, 0.1775], ["Ge", 0.1264, 0.1236, 0.1331], ["Ge", 0.3736, 0.3764, 0.1331], ["Ge", 0.1264, 0.6236, 0.1331], ["Ge", 0.3736, 0.8764, 0.1331], ["Ge", 0.6264, 0.1236, 0.1331], ["Ge", 0.8736, 0.3764, 0.1331], ["Ge", 0.6264, 0.6236, 0.1331], ["Ge", 0.8736, 0.8764, 0.1331], ["Ge", 0.0078, 0.9952, 0.0855], ["Ge", 0.2505, 0.2533, 0.0861], ["Ge", 0.0063, 0.4942, 0.0886], ["Ge", 0.2533, 0.7512, 0.0848], ["Ge", 0.5041, 0.9952, 0.091], ["Ge", 0.7563, 0.2464, 0.0897], ["Ge", 0.5013, 0.4999, 0.0838], ["Ge", 0.7522, 0.7475, 0.0867], ["Ge", 0.3874, 0.1236, 0.0472], ["Ge", 0.3685, 0.6194, 0.0359], ["Ge", 0.8872, 0.1314, 0.044], ["Ge", 0.8848, 0.6195, 0.0441], ["Si", 0.1231, 0.3735, 0.0416], ["Si", 0.1483, 0.8916, 0.0383], ["Si", 0.6461, 0.376, 0.0456], ["Si", 0.6245, 0.8767, 0.0466], ["Si", 0.2982, 0.0173, 0.9914], ["Si", 0.2267, 0.498, 0.9921], ["Si", 0.749, 0.0061, 0.0087], ["Si", 0.787, 0.4728, 0.0011], ["Ge", 0.002, 0.2555, 0.9897], ["Ge", 0.0408, 0.7261, 0.003], ["Ge", 0.5499, 0.2179, 0.0063], ["Ge", 0.4791, 0.7826, 0.9981], ["O", 0.3854, 0.7791, 0.7962], ["O", 0.0998, 0.8133, 0.5511], ["O", 0.5772, 0.3605, 0.7988], ["O", 0.2105, 0.5519, 0.5688], ["Hf", 0.296, 0.6763, 0.8409], ["O", 0.142, 0.6407, 0.4644], ["Ti", 0.9488, 0.3003, 0.6209], ["O", 0.8877, 0.381, 0.9815], ["O", 0.5809, 0.8799, 0.8281], ["O", 0.7002, 0.494, 0.8685], ["Hf", 0.5384, 0.4866, 0.8449], ["O", 0.5385, 0.104, 0.6877], ["O", 0.8491, 0.2587, 0.8053], ["O", 0.3351, 0.2457, 0.4943], ["Hf", 0.0109, 0.4599, 0.8353], ["Ti", 0.9564, 0.8441, 0.5771], ["Hf", 0.2666, 0.898, 0.7717], ["O", 0.4855, 0.4594, 0.5969], ["Hf", 0.8666, 0.8795, 0.9188], ["O", 0.5115, 0.9907, 0.5652], ["O", 0.8182, 0.9135, 0.9793], ["O", 0.5387, 0.7435, 0.95], ["Hf", 0.3996, 0.8552, 0.6794], ["O", 0.3029, 0.2615, 0.7711], ["O", 0.952, 0.5533, 0.8952], ["Hf", 0.2398, 0.1033, 0.6261], ["O", 0.6157, 0.5537, 0.6942], ["Hf", 0.193, 0.1708, 0.8191], ["O", 0.9938, 0.7726, 0.9523], ["O", 0.1403, 0.1232, 0.4678], ["O", 0.1319, 0.0171, 0.7795], ["O", 0.2395, 0.0771, 0.5573], ["Hf", 0.0243, 0.9203, 0.8191], ["O", 0.5751, 0.8391, 0.6524], ["O", 0.7276, 0.4968, 0.5498], ["O", 0.517, 0.2459, 0.9533], ["O", 0.5443, 0.7685, 0.4808], ["O", 0.4484, 0.4098, 0.89], ["O", 0.3705, 0.5047, 0.7376], ["O", 0.332, 0.0326, 0.8179], ["O", 0.1108, 0.0409, 0.6626], ["Hf", 0.8131, 0.4379, 0.9096], ["Hf", 0.5581, 0.7547, 0.7821], ["O", 0.0811, 0.2199, 0.6024], ["O", 0.6779, 0.1351, 0.8448], ["Hf", 0.5784, 0.7962, 0.8921], ["O", 0.781, 0.7212, 0.5006], ["O", 0.9241, 0.6685, 0.577], ["O", 0.5624, 0.2481, 0.5431], ["O", 0.4676, 0.3246, 0.7074], ["Hf", 0.988, 0.6475, 0.7461], ["O", 0.4764, 0.1701, 0.8811], ["Hf", 0.4184, 0.329, 0.6464], ["O", 0.5105, 0.7581, 0.7216], ["O", 0.7894, 0.8642, 0.5717], ["O", 0.0784, 0.6305, 0.6846], ["O", 0.2992, 0.789, 0.4875], ["Hf", 0.6358, 0.3608, 0.5799], ["Ti", 0.2651, 0.4304, 0.778], ["O", 0.7123, 0.8128, 0.7483], ["O", 0.9011, 0.9425, 0.7059], ["O", 0.7424, 0.0868, 0.739], ["O", 0.3048, 0.2045, 0.6742], ["O", 0.3468, 0.6962, 0.6514], ["Hf", 0.1927, 0.6869, 0.5294], ["Hf", 0.7452, 0.677, 0.5608], ["Hf", 0.6414, 0.923, 0.6021], ["Hf", 0.3547, 0.5824, 0.6022], ["O", 0.7732, 0.3162, 0.4804], ["O", 0.2784, 0.4077, 0.9578], ["O", 0.955, 0.4567, 0.6344], ["Hf", 0.6326, 0.1379, 0.9128], ["O", 0.1559, 0.5486, 0.7554], ["O", 0.8618, 0.9896, 0.8073], ["O", 0.9985, 0.2614, 0.5228], ["O", 0.3032, 0.4716, 0.6521], ["O", 0.6109, 0.2923, 0.6377], ["Hf", 0.6951, 0.1727, 0.6802], ["O", 0.9656, 0.8062, 0.7718], ["O", 0.3442, 0.5039, 0.8201], ["O", 0.3765, 0.8992, 0.9816], ["O", 0.7486, 0.7757, 0.8959], ["O", 0.4865, 0.6666, 0.859], ["O", 0.2822, 0.1176, 0.957], ["Hf", 0.2539, 0.6045, 0.7005], ["Hf", 0.9457, 0.0162, 0.6517], ["Hf", 0.411, 0.1578, 0.728], ["O", 0.7413, 0.0346, 0.6378], ["O", 0.7294, 0.5243, 0.9589], ["O", 0.3497, 0.7275, 0.5604], ["Hf", 0.8746, 0.3827, 0.5226], ["O", 0.9777, 0.0126, 0.5848], ["Ti", 0.8181, 0.94, 0.7533], ["O", 0.8882, 0.1989, 0.6611], ["O", 0.5851, 0.7651, 0.5668], ["O", 0.69, 0.3133, 0.7267], ["O", 0.854, 0.6547, 0.7029], ["Hf", 0.5067, 0.0463, 0.8354], ["O", 0.7563, 0.2658, 0.909], ["O", 0.1349, 0.5832, 0.8498], ["O", 0.1273, 0.349, 0.8075], ["O", 0.2615, 0.7782, 0.7209], ["O", 0.3404, 0.9622, 0.6353], ["O", 0.9663, 0.8269, 0.6339], ["O", 0.7503, 0.6715, 0.6305], ["O", 0.4396, 0.0013, 0.4906], ["O", 0.562, 0.9709, 0.9015], ["Hf", 0.4157, 0.1464, 0.5396], ["O", 0.8189, 0.0418, 0.9035], ["Hf", 0.5621, 0.4477, 0.7392], ["O", 0.9257, 0.5401, 0.7894], ["Hf", 0.9318, 0.6341, 0.6428], ["O", 0.2523, 0.7238, 0.8986], ["O", 0.8221, 0.3067, 0.5816], ["O", 0.6583, 0.101, 0.9834], ["Hf", 0.3591, 0.2798, 0.9164], ["O", 0.001, 0.8293, 0.8765], ["O", 0.3756, 0.2206, 0.5974], ["O", 0.9463, 0.3345, 0.8761], ["O", 0.5275, 0.1239, 0.7784], ["O", 0.0397, 0.0967, 0.8486], ["Hf", 0.8733, 0.1729, 0.8589], ["Hf", 0.0815, 0.6807, 0.903], ["O", 0.1353, 0.6065, 0.974], ["Hf", 0.069, 0.1107, 0.5405], ["O", 0.2464, 0.2341, 0.8723], ["Hf", 0.6916, 0.2205, 0.7829], ["O", 0.9862, 0.9887, 0.5002], ["O", 0.9769, 0.5052, 0.4961], ["O", 0.6203, 0.1316, 0.4587], ["O", 0.1734, 0.803, 0.8165], ["Hf", 0.4576, 0.8404, 0.5268], ["O", 0.585, 0.5829, 0.7855], ["Hf", 0.6755, 0.7134, 0.6889], ["O", 0.6531, 0.5769, 0.4448], ["O", 0.3618, 0.9839, 0.7261]]}, "structure_after_r2scan": {"lattice_angstrom": [[11.229, 0.0, 0.0], [0.0, 11.229, 0.0], [0.0, 0.0, 31.637]], "sites_fractional": [["Ge", 0.0226, 0.0203, 0.4459], ["Ge", 0.2415, 0.2314, 0.4467], ["Ge", 0.0194, 0.5313, 0.4463], ["Ge", 0.2482, 0.7395, 0.4344], ["Ge", 0.5115, 0.0346, 0.4401], ["Ge", 0.7222, 0.2391, 0.4346], ["Ge", 0.5555, 0.5173, 0.4487], ["Ge", 0.6838, 0.7679, 0.4583], ["Ge", 0.3638, 0.1259, 0.3953], ["Ge", 0.3955, 0.6126, 0.4005], ["Ge", 0.8799, 0.1264, 0.4005], ["Ge", 0.8507, 0.604, 0.401], ["Si", 0.1337, 0.3836, 0.4038], ["Si", 0.121, 0.8775, 0.3984], ["Si", 0.6138, 0.3754, 0.3933], ["Si", 0.6287, 0.8923, 0.3995], ["Si", 0.2446, 0.9952, 0.3538], ["Si", 0.2556, 0.5018, 0.3566], ["Si", 0.7562, 0.0042, 0.3552], ["Si", 0.7423, 0.4874, 0.3516], ["Ge", 0.0061, 0.2579, 0.3574], ["Ge", 0.9876, 0.7472, 0.3578], ["Ge", 0.4936, 0.2483, 0.3525], ["Ge", 0.5055, 0.7557, 0.3566], ["Ge", 0.1264, 0.1236, 0.3106], ["Ge", 0.3736, 0.3764, 0.3106], ["Ge", 0.1264, 0.6236, 0.3106], ["Ge", 0.3736, 0.8764, 0.3106], ["Ge", 0.6264, 0.1236, 0.3106], ["Ge", 0.8736, 0.3764, 0.3106], ["Ge", 0.6264, 0.6236, 0.3106], ["Ge", 0.8736, 0.8764, 0.3106], ["Ge", 0.0014, 0.9986, 0.2652], ["Ge", 0.2486, 0.2514, 0.2652], ["Ge", 0.0014, 0.4986, 0.2652], ["Ge", 0.2486, 0.7514, 0.2652], ["Ge", 0.5014, 0.9986, 0.2652], ["Ge", 0.7486, 0.2514, 0.2652], ["Ge", 0.5014, 0.4986, 0.2652], ["Ge", 0.7486, 0.7514, 0.2652], ["Ge", 0.3736, 0.1236, 0.2209], ["Ge", 0.3736, 0.6236, 0.2209], ["Ge", 0.8736, 0.1236, 0.2209], ["Ge", 0.8736, 0.6236, 0.2209], ["Si", 0.1264, 0.3764, 0.2208], ["Si", 0.1264, 0.8764, 0.2208], ["Si", 0.6264, 0.3764, 0.2208], ["Si", 0.6264, 0.8764, 0.2208], ["Si", 0.2486, 0.9986, 0.1775], ["Si", 0.2486, 0.4986, 0.1775], ["Si", 0.7486, 0.9986, 0.1775], ["Si", 0.7486, 0.4986, 0.1775], ["Ge", 0.0014, 0.2514, 0.1775], ["Ge", 0.0014, 0.7514, 0.1775], ["Ge", 0.5014, 0.2514, 0.1775], ["Ge", 0.5014, 0.7514, 0.1775], ["Ge", 0.1264, 0.1236, 0.1331], ["Ge", 0.3736, 0.3764, 0.1331], ["Ge", 0.1264, 0.6236, 0.1331], ["Ge", 0.3736, 0.8764, 0.1331], ["Ge", 0.6264, 0.1236, 0.1331], ["Ge", 0.8736, 0.3764, 0.1331], ["Ge", 0.6264, 0.6236, 0.1331], ["Ge", 0.8736, 0.8764, 0.1331], ["Ge", 0.0084, 0.9911, 0.0865], ["Ge", 0.2517, 0.2519, 0.0878], ["Ge", 0.9981, 0.5013, 0.0889], ["Ge", 0.25, 0.7513, 0.0842], ["Ge", 0.4992, 0.999, 0.0908], ["Ge", 0.7502, 0.2516, 0.0896], ["Ge", 0.4972, 0.5009, 0.0842], ["Ge", 0.7482, 0.7501, 0.087], ["Ge", 0.3781, 0.1218, 0.0455], ["Ge", 0.363, 0.6176, 0.0349], ["Ge", 0.8677, 0.1106, 0.0466], ["Ge", 0.8749, 0.6226, 0.042], ["Si", 0.1315, 0.3838, 0.0455], ["Si", 0.1405, 0.8869, 0.0364], ["Si", 0.6344, 0.3746, 0.0439], ["Si", 0.6125, 0.8723, 0.0466], ["Si", 0.2834, 0.0117, 0.9917], ["Si", 0.2186, 0.5014, 0.9908], ["Si", 0.7269, 0.9993, 0.0063], ["Si", 0.7772, 0.4713, 0.002], ["Ge", 0.9771, 0.2706, 0.0149], ["Ge", 0.0291, 0.7261, 0.0004], ["Ge", 0.5358, 0.2186, 0.0045], ["Ge", 0.4693, 0.7806, 0.997], ["O", 0.362, 0.7798, 0.7934], ["O", 0.0821, 0.8159, 0.5475], ["O", 0.5513, 0.3598, 0.796], ["O", 0.1926, 0.555, 0.5661], ["Hf", 0.2722, 0.677, 0.8377], ["O", 0.1343, 0.6416, 0.4617], ["Ti", 0.9273, 0.3029, 0.6197], ["O", 0.8817, 0.3728, 0.9885], ["O", 0.5562, 0.8778, 0.826], ["O", 0.6726, 0.4953, 0.865], ["Hf", 0.5095, 0.4853, 0.8418], ["O", 0.5159, 0.1065, 0.6844], ["O", 0.8252, 0.2543, 0.8017], ["O", 0.3278, 0.2514, 0.4919], ["Hf", 0.9883, 0.4596, 0.8315], ["Ti", 0.9401, 0.8464, 0.5751], ["Hf", 0.2434, 0.899, 0.7689], ["O", 0.4681, 0.4627, 0.5942], ["Hf", 0.8445, 0.8775, 0.916], ["O", 0.4912, 0.9912, 0.5636], ["O", 0.801, 0.9125, 0.9767], ["O", 0.523, 0.7397, 0.9481], ["Hf", 0.3767, 0.8558, 0.6768], ["O", 0.2796, 0.2604, 0.7685], ["O", 0.9277, 0.5526, 0.8905], ["Hf", 0.2199, 0.1054, 0.6239], ["O", 0.5926, 0.5536, 0.6908], ["Hf", 0.1697, 0.1705, 0.8168], ["O", 0.9751, 0.7688, 0.9499], ["O", 0.1334, 0.1256, 0.4659], ["O", 0.1082, 0.0178, 0.7768], ["O", 0.2209, 0.0835, 0.5546], ["Hf", 0.0, 0.921, 0.8157], ["O", 0.5531, 0.8396, 0.6497], ["O", 0.7124, 0.5014, 0.5476], ["O", 0.499, 0.2438, 0.9517], ["O", 0.5357, 0.7698, 0.4773], ["O", 0.4247, 0.4027, 0.8868], ["O", 0.3486, 0.5038, 0.7349], ["O", 0.3088, 0.0326, 0.8153], ["O", 0.0879, 0.0502, 0.6604], ["Hf", 0.7878, 0.4376, 0.9037], ["Hf", 0.5346, 0.7548, 0.7788], ["O", 0.0579, 0.226, 0.5986], ["O", 0.6527, 0.1348, 0.8426], ["Hf", 0.5571, 0.7934, 0.8896], ["O", 0.7763, 0.7347, 0.5001], ["O", 0.9072, 0.671, 0.5756], ["O", 0.5471, 0.2504, 0.5416], ["O", 0.4468, 0.3244, 0.7052], ["Hf", 0.9659, 0.6484, 0.7433], ["O", 0.452, 0.1627, 0.8803], ["Hf", 0.4001, 0.3304, 0.6444], ["O", 0.486, 0.7565, 0.7186], ["O", 0.7723, 0.8674, 0.5715], ["O", 0.0573, 0.6317, 0.6824], ["O", 0.2894, 0.7921, 0.4854], ["Hf", 0.6184, 0.3654, 0.5781], ["Ti", 0.2425, 0.4294, 0.7748], ["O", 0.6875, 0.8135, 0.745], ["O", 0.8787, 0.943, 0.7031], ["O", 0.7176, 0.0869, 0.7362], ["O", 0.2847, 0.2064, 0.6715], ["O", 0.323, 0.6986, 0.6486], ["Hf", 0.1785, 0.6907, 0.5272], ["Hf", 0.7295, 0.6799, 0.5599], ["Hf", 0.6219, 0.9255, 0.6006], ["Hf", 0.3358, 0.5833, 0.6], ["O", 0.7662, 0.3369, 0.4754], ["O", 0.263, 0.4065, 0.9571], ["O", 0.9321, 0.4606, 0.6323], ["Hf", 0.612, 0.135, 0.9105], ["O", 0.1339, 0.5474, 0.7524], ["O", 0.8375, 0.9911, 0.8041], ["O", 0.979, 0.2622, 0.5172], ["O", 0.2854, 0.4734, 0.6497], ["O", 0.5923, 0.2953, 0.6353], ["Hf", 0.6731, 0.1746, 0.6781], ["O", 0.94, 0.8064, 0.769], ["O", 0.3213, 0.5042, 0.8171], ["O", 0.3688, 0.8986, 0.9815], ["O", 0.7273, 0.7719, 0.8936], ["O", 0.4598, 0.6645, 0.8574], ["O", 0.2629, 0.1112, 0.957], ["Hf", 0.2335, 0.6051, 0.6978], ["Hf", 0.9247, 0.0184, 0.6493], ["Hf", 0.388, 0.1578, 0.7255], ["O", 0.7213, 0.0366, 0.6358], ["O", 0.7267, 0.5142, 0.9576], ["O", 0.3357, 0.7285, 0.558], ["Hf", 0.8626, 0.3884, 0.5217], ["O", 0.9593, 0.0153, 0.5822], ["Ti", 0.7939, 0.9407, 0.7501], ["O", 0.8665, 0.2009, 0.6594], ["O", 0.5701, 0.7685, 0.5631], ["O", 0.6679, 0.3143, 0.7246], ["O", 0.8318, 0.6568, 0.7004], ["Hf", 0.4832, 0.0443, 0.833], ["O", 0.7343, 0.2653, 0.9068], ["O", 0.1117, 0.5831, 0.8457], ["O", 0.105, 0.3478, 0.8049], ["O", 0.2388, 0.7786, 0.7182], ["O", 0.3163, 0.963, 0.6327], ["O", 0.9513, 0.8297, 0.6319], ["O", 0.7295, 0.6749, 0.6276], ["O", 0.4345, 0.0051, 0.4882], ["O", 0.5442, 0.9668, 0.9003], ["Hf", 0.4006, 0.1487, 0.5385], ["O", 0.7964, 0.039, 0.9006], ["Hf", 0.5402, 0.4483, 0.7367], ["O", 0.903, 0.5396, 0.7858], ["Hf", 0.9128, 0.6379, 0.6412], ["O", 0.2257, 0.7249, 0.8951], ["O", 0.8051, 0.3088, 0.5789], ["O", 0.6437, 0.1006, 0.9823], ["Hf", 0.338, 0.2734, 0.9144], ["O", 0.9752, 0.8299, 0.8731], ["O", 0.3584, 0.2213, 0.5956], ["O", 0.9209, 0.3343, 0.8716], ["O", 0.5038, 0.1217, 0.7761], ["O", 0.0157, 0.0961, 0.8459], ["Hf", 0.8495, 0.1708, 0.8554], ["Hf", 0.0555, 0.6819, 0.898], ["O", 0.1218, 0.6042, 0.974], ["Hf", 0.0502, 0.1146, 0.5384], ["O", 0.2225, 0.2308, 0.8708], ["Hf", 0.6661, 0.2195, 0.7802], ["O", 0.972, 0.993, 0.497], ["O", 0.9717, 0.5122, 0.4982], ["O", 0.6212, 0.1369, 0.4584], ["O", 0.1483, 0.8032, 0.8132], ["Hf", 0.4439, 0.8417, 0.5243], ["O", 0.5597, 0.5837, 0.7829], ["Hf", 0.6527, 0.7133, 0.6862], ["O", 0.6999, 0.6275, 0.4287], ["O", 0.3393, 0.9841, 0.7233]]}, "definitions": "The barrier for holes is the channel's valence edge less the insulator's, and that for electrons is the insulator's conduction edge less the channel's. By our own rule, the glass's valence edge passes over one filled level for every 20 anions, which in oxides usually puts it 0.2 to 0.7 eV under the highest, and with nitrogen can put it further. Its conduction edge passes over up to as many empty levels that are spread over fewer than ten atoms.", "run_times": ["r²SCAN and HSE06 on the channel's crystal in our DFT code (8 atoms): 227 s on 16 vCPUs (AMD EPYC).", "melt, quench and vibrations of the glass with PET-MAD, 6 runs (99 atoms): 1,401 to 1,451 s each on 4 vCPUs (AMD EPYC).", "r²SCAN relaxation of the glass in our DFT code, 6 runs (99 atoms): 182 to 562 s each on 16 vCPUs (AMD EPYC).", "levels of the glass in our DFT code, once with HSE06 and twice with dielectric-dependent PBE0, 6 runs (99 atoms): 435 to 839 s each on 16 vCPUs (AMD EPYC, Intel Xeon).", "melt and quench of the insulator on the channel with PET-MAD, 10 runs (224 atoms): 720 to 3,553 s each on 16 vCPUs (AMD EPYC, Intel Xeon).", "r²SCAN relaxation of the stack in our DFT code, 10 runs (224 atoms): 289 to 1,115 s each on 16 vCPUs (AMD EPYC, Intel Xeon)."]}